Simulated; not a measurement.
{"formula": "HgCd2S3", "space_group": "Cc", "property": "point defect", "of": {"defect": "Li on Hg's site"}, "method": {"name": "DD-RSH-CAM supercell at one k-point, with the atoms held where r²SCAN+rVV10 left them after a search in PBEsol, and corrected for its size", "program": "VASP 6.6.1, with our DFT code for the band gap and the permittivities, and pydefect 0.10.1 for the correction", "known_error": "Four deep acceptors' levels were 0.4 to 1.2 eV deeper than measured."}, "notes": ["Charges from +1 to −1 were calculated, in a supercell of 48 atoms whose images lie 11.0 Å apart. There, at one mean-value k-point, away from Γ, VASP relaxed eight defect structures with PBEsol, and then, with r²SCAN+rVV10, the best at each charge that the defect held. A relaxation stops, often at its first step in the second functional, once it is predicted to gain under 4 meV more in the first or 8 meV in the second, and that gain is counted. One that runs out of steps may have up to 50 meV left. The size correction (after Kumagai and Oba) uses a static permittivity of 11.8 to 12.6 by axis.", "VASP then ran DD-RSH-CAM on three of the defect's structures and on the perfect cell, with the atoms held. Those are the states that were stable in r²SCAN or might become so, and the hybrid hasn't tested any other charge. The valence-band top is the perfect cell's highest level, moved by r²SCAN's step from its k-point to the true top, and the gap of 1.9 eV is DD-RSH-CAM's by our DFT code. These values leave out spin–orbit coupling, which hardly changes the ground state's gap. DD-RSH-CAM's share of exact exchange falls from 100% at short range to 15% at long range, which is the inverse of the crystal's electronic permittivity, and is half way between at 0.4 Å.", "The remaining notes are on the crystal's structure and ground state.", "Without spin–orbit coupling, a narrow gap in r²SCAN+rVV10 of a compound of Sb, Te, Hg or Tl can be too wide as well as too narrow."], "caution": "Some of these results are doubtful; see the notes after them.", "structure": {"cell": {"a": 7.182, "b": 12.436, "c": 7.188, "beta": 109.53}, "sites": [["Hg", "4a", 0, 0.0841, 0], ["Cd", "4a", 0.0001, 0.25, 0.5002], ["Cd", "4a", 0.4985, 0.0829, 0.5002], ["S", "4a", 0.3729, 0.4159, 0.123], ["S", "4a", 0.3739, 0.2483, 0.6266], ["S", "4a", 0.3774, 0.0837, 0.1266]], "relaxed_in": "r²SCAN+rVV10", "starting_structure": "a calculated one from the Alexandria database"}, "values": {"host_band_gap_eV": 1.93, "stable_charges": [1, -1], "further_charges_may_be_stable": true, "transition_levels": [{"charges": "+1/-1", "above_valence_band_eV": 0.49, "below_conduction_band_eV": 1.45}]}, "ground_state": {"method": "r²SCAN+rVV10", "program": "our DFT code", "energy_above_hull_meV_per_atom": 18, "magnetic_order": "none"}, "notes_on_the_results": {"notes": ["As the Fermi level rises through the gap, the defect's charge goes from +1 to −1. (+1/−1) lies 0.49 eV above the valence-band top and 1.45 eV below the conduction-band bottom. It takes more than one electron at once (negative U), and there the charge 0 lies 0.43 eV higher by a hydrogen-like estimate.", "Counting from the valence-band top, the study from r²SCAN+rVV10's energies, in HSE06's gap of 1.5 eV, has (+1/0) at 0.04 eV; (0/−1) shallow, about 0.055 eV from the valence-band top by a hydrogen-like model. That puts (+1/0) 1.48 eV below HSE06's conduction-band bottom.", "At a charge of −1, it has 4 S at 2.43 to 2.46 Å, where Hg had 4 S at 2.56 Å. At a charge of +1, it has 4 S at 2.32 to 2.42 Å, where Hg had 4 S at 2.56 Å, and lies 0.5 Å off the site, and 2 S atoms have moved 1.1 Å off their sites.", "In DD-RSH-CAM some of the charge is in a band at a charge of 0, so that state is left out.", "Places off the site weren't searched at a charge of −1, and so small an ion may lie lower at one. This Li has no valence electron left to give once the defect's charge is −1, so at +1 the further holes are on the host's atoms, some of which may have formed a new bond. Only the nearest neighbours are listed, so longer bonds may be left out.", "A charge of 0 came out stable in r²SCAN, and here its energy is only an estimate, so the level that skips it may be false."]}, "run_times": {"this_property": ["Our DFT code, r²SCAN DFPT permittivity and Born charges with their ground state (12 atoms, 84 k-points, 288-point k-mesh for the density and further k-points of its own for the field's response): 4.7 min on 16 vCPUs (AMD EPYC).", "Our DFT code, RPA@r²SCAN dielectric matrix at one q-point with its ground state (12 atoms, 3 k-points, 1,262 empty bands, 150 eV screening cutoff): 42 s on 16 vCPUs (AMD EPYC).", "Our DFT code, DD-RSH-CAM single point (12 atoms, 63 k-points): 5.0 min on 16 vCPUs (AMD EPYC).", "Our DFT code, r²SCAN single point, 2 runs (12 atoms): 10 s (32 k-points) and 32 s (135 k-points) on 4 vCPUs (AMD EPYC).", "Our DFT code, r²SCAN single point with band energies (12 atoms, 84 k-points, bands at 150 k-points): 22 s on 16 vCPUs (AMD EPYC).", "Our DFT code, r²SCAN single point with band energies, 2 runs (12 atoms): 18 s (4×4×4 k-mesh, bands at 4 k-points) and 33 s (84 k-points, bands at 5 k-points) on 4 vCPUs (AMD EPYC).", "Our DFT code, HSE06 single point (12 atoms, 63 k-points): 2.4 min on 16 vCPUs (AMD EPYC).", "Our DFT code, r²SCAN DFPT Γ-point phonons, permittivity and Born charges with their ground state (12 atoms, 84 k-points, 288-point k-mesh for the density and further k-points of its own for the field's response): 5.0 min on 16 vCPUs (AMD EPYC).", "pydefect, finite-size charge corrections, 9 runs: 2 to 3 s each on 4 vCPUs, summing to 22 s.", "Its runs, timed or not, include those on the perfect crystal, and the semilocal search for the defect's structures."]}}